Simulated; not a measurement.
{"formula": "InAsS4", "space_group": "I-4", "property": "point defect", "of": {"defect": "S on As's site"}, "method": {"name": "r²SCAN+rVV10 supercell at one k-point, searched from several starting structures in PBEsol, corrected for its size, and set against HSE06's band edges", "program": "VASP 6.6.1, with our DFT code for the band edges and the permittivity, and pydefect 0.10.1 for the correction"}, "notes": ["Charges from +1 to −1 were calculated, in a supercell of 48 atoms whose images lie 11.4 Å apart. There, at one mean-value k-point, away from Γ, VASP relaxed twelve defect structures with PBEsol, and then, with r²SCAN+rVV10, the best at each charge that the defect held. A relaxation stops, often at its first step in the second functional, once it is predicted to gain under 4 meV more in the first or 8 meV in the second, and that gain is counted. One that runs out of steps may have up to 50 meV left. The size correction (after Kumagai and Oba) uses a static permittivity of 8.3 to 10.5 by axis.", "The remaining notes are on the crystal's structure and ground state.", "The gap in r²SCAN+rVV10 is typically 20 to 30% too narrow, by our tests."], "caution": "Some of these results are doubtful; see the notes after them.", "structure": {"cell": {"a": 5.703, "c": 9.33}, "sites": [["In", "2a", 0, 0, 0], ["As", "2c", 0, 0.5, 0.25], ["S", "8g", 0.2063, 0.2518, 0.3744]], "relaxed_in": "r²SCAN+rVV10", "starting_structure": "a calculated one from the Alexandria database"}, "values": {"host_band_gap_eV": 2.94, "stable_charges": [1, 0, -1], "transition_levels": [{"charges": "+1/0", "above_valence_band_eV": 1.21, "below_conduction_band_eV": 1.73}, {"charges": "0/-1", "above_valence_band_eV": 1.58, "below_conduction_band_eV": 1.36}], "formation_energy_with_fermi_level_at_valence_band_top_eV": {"+1": 0.45, "0": 1.65, "-1": 3.23}, "formation_energy_with_fermi_level_in_mid_gap_eV": 1.65, "growth_for_these_energies": {"favours_the_defect": "most", "chemical_potentials_from_elements_at_0_K_eV": {"S": 0.0, "As": -0.43}, "in_equilibrium_with": ["the phases into which the crystal would decompose, in its place", "elemental S", "solid As₂S₃ from the Materials Project"]}, "unpaired_electrons": {"+1": 0, "0": 1, "-1": 0}, "capture_of_a_carrier": {"charge_before": -1, "captures": "hole", "zero_phonon_line_eV": 1.58, "relaxation_energy_eV": 0.49, "mean_phonon_energy_meV": 23, "huang_rhys_factor": 21.6, "classical_barrier_to_nonradiative_capture_eV": 0.61, "emission_peak_if_radiative_eV": 1.09, "emission_width_at_300_K_eV": 0.38}}, "ground_state": {"method": "r²SCAN+rVV10", "program": "our DFT code", "energy_above_hull_meV_per_atom": 84, "magnetic_order": "none"}, "notes_on_the_results": {"notes": ["Aligned by the mean electrostatic potential, HSE06's valence-band top lies 0.43 eV below r²SCAN+rVV10's, and its conduction-band bottom 0.36 eV above r²SCAN+rVV10's, whose gap is 2.15 eV with the supercell's settings. Unless it is said below, a deep level stays put while those edges move, so its depth changes by that edge's shift.", "At a charge of +1, it has 4 S at 2.02 Å, where As had 4 S at 2.18 Å. At a charge of 0, with one unpaired electron and 69% of the atoms' spin on two S, it has 2 S at 2.02 Å, where As had 4 S at 2.18 Å (of which 2 S are now 2.95 to 3.40 Å away), and lies 1.0 Å off the site, and one In atom has moved 1.5 Å towards the defect's site, and two S have formed a bond of 2.02 Å. At a charge of −1, it has 2 S at 2.07 Å, where As had 4 S at 2.18 Å (of which 2 S are now 3.18 to 3.46 Å away), and lies 1.5 Å off the site, and one In atom has moved 1.7 Å towards the defect's site, and two S have formed a bond of 2.05 Å.", "These energies put the crystal 84 meV per atom above its competing phases of other formulas, so it is taken as level with them, which narrows the chemical potentials' range or fixes them.", "At a charge of −1 the defect can capture a hole from the valence-band top, which frees 1.58 eV. The atoms then move, by 6.0 amu^½ Å in mass-weighted distance, and give 0.49 eV to phonons, so the emission peaks at 1.09 eV. Of that relaxation, 0.12 eV is the correction for the cell's size, mostly for the ions' polarisation beyond it. The motion and its forces are only those within the cell. By the forces that set off that motion, the phonons' mean energy is 23 meV, and so the Huang–Rhys factor is 22. That makes the band 0.25 eV wide at half its height in the cold, and 0.38 eV at 300 K. The two states' parabolas cross 0.61 eV up, which is the classical barrier to capture without light. Any error in HSE06's gap passes into these energies. Stiff modes rule the phonons' mean energy, so the Huang–Rhys factor is a lower bound. In our tests in GaN, this method's emission peaks were 0.15 to 0.9 eV too low.", "No growth is in equilibrium with so unstable a crystal. Its own atoms' chemical potentials are on average 0.08 eV higher than those that are used, and one element's may be many times that, which would shift the formation energies, but not the levels.", "Only the nearest neighbours are listed, so longer bonds may be left out. HSE06 often makes so wide a gap too narrow, by a few tenths of an eV or, in the widest, by over 2 eV, so levels may lie further from one edge or both than is given, and one just inside the true gap may be missed. The edges' error also passes into the formation energies of charged states, and of those with a shallow or localised carrier."], "on_the_method": {"known_error": "This sort of defect wasn't checked systematically, but donors' levels deeper than 0.1 eV were 0.4 eV from measured ones on average, and anion vacancies' 0.6 eV; formation energies were 0.5 eV off for Schottky and Frenkel pairs, nearly all in halides, and a like calculation of neutral oxygen vacancies was 0.8 eV off."}}, "run_times": {"this_property": ["Our DFT code, r²SCAN single point, 2 runs (6 atoms): 6 s (4×4×4 k-mesh) and 8 s (245 k-points) on 4 vCPUs.", "Our DFT code, r²SCAN single point with band energies, 2 runs (6 atoms, 4×4×4 k-mesh): 6 s (bands at 18 k-points) and 12 s (bands at 81 k-points) on 4 vCPUs (Intel Xeon 6975P-C).", "Our DFT code, HSE06 single point with band energies (6 atoms, 4×4×4 k-mesh, bands at 2 k-points): 19 s on 16 vCPUs (AMD EPYC).", "Our DFT code, r²SCAN single point with band energies (6 atoms, 5×5×5 k-mesh, bands at 4 k-points): 7 s on 4 vCPUs (AMD EPYC).", "Our DFT code, r²SCAN DFPT Γ-point phonons, permittivity and Born charges with their ground state (6 atoms, 5×5×5 k-mesh, further k-points of its own for the field's response): 26 s on 4 vCPUs (Intel Xeon 6975P-C).", "pydefect, finite-size charge corrections, 12 runs: 2 to 3 s each on 4 vCPUs (AMD EPYC), summing to 30 s.", "Its runs, timed or not, include those on the perfect crystal, and any on an element, but not those behind its hull of competing phases."]}}